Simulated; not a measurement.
{"formula": "TaRu", "space_group": "Pm-3m", "property": "plasma frequency and Fermi velocity", "method": {"name": "r²SCAN", "program": "The DFT code and BoltzTraP2 26.3.1", "known_error": "In our tests on 28 metals, its plasma frequencies missed the measured ones by 13% in the median and were mostly too high, most of all in the magnets Fe and FeSn, at 1.7 and 2.6 times the measured."}, "notes": ["BoltzTraP2 interpolated the bands from 231 irreducible k-points. The sums over the Fermi surface are at 300 K, without spin–orbit coupling. The plasma frequency is Drude's, unscreened. All electrons are taken to have one mean free path λ, which isn't calculated. Correlations that make electrons heavier are left out.", "These are the figures of the magnetic order that is given, and can change much with that order.", "The remaining notes are on the crystal's structure and ground state.", "A real form can lie above another if it is made at high pressure or temperature. DFT can also misrank two forms, as r²SCAN puts rutile above anatase, and hcp Co above bcc.", "The magnetic orders were compared without spin–orbit coupling, which is strong on Ru, and can change which is lowest.", "r²SCAN can give a metal moments that are too large, or that the real one lacks, and can choose the wrong order."], "caution": "The crystal's structure or ground state is in some doubt; see the notes after the results.", "values": {"plasma_frequency_eV": 6.41, "rms_fermi_velocity_1e5_m_per_s": 5.01, "resistivity_times_mean_free_path_1e-16_ohm_m2": 6.45, "spin_polarisation_of_current_percent": 33}, "structure": {"cell": {"a": 3.16}, "sites": [["Ta", "1a", 0, 0, 0], ["Ru", "1b", 0.5, 0.5, 0.5]], "relaxed_in": "r²SCAN", "starting_structure": "a calculated one from the Materials Project"}, "ground_state": {"method": "r²SCAN", "program": "dft", "energy_above_hull_meV_per_atom": 98, "magnetic_order": "ferromagnetic"}, "notes_on_the_results": {"notes": ["The mean plasma frequency is 5.23 eV for the majority spin and 3.70 eV for the minority spin, which add in squares. In these sums the two spins have 0.79 and 0.20 states per eV and atom, with root-mean-square velocities of 4.59 and 6.37 × 10⁵ m/s. With one relaxation time, the current's spin polarisation is 33%, in favour of the majority spin.", "The remaining notes are on the crystal's structure and ground state.", "The crystal lies 98 meV per atom above another structure of this formula, one from our own calculations in space group P2/m."]}, "run_times": {"this_property": ["r²SCAN single point with band energies, 3 runs (2 atoms, 6,912 k-points, spin-polarised): from 6 s (bands at 110 k-points) to 7 s (bands at 320 k-points) on 4 vCPUs (AMD EPYC), summing to 20 s.", "BoltzTraP2, band interpolation and Boltzmann transport, 2 runs (2 atoms, 9 bands): 16 s (110 irreducible k-points) and 18 s (231 irreducible k-points) on 4 vCPUs (AMD EPYC).", "Together these used 3.6 vCPU-minutes."]}}